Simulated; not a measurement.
{"formula": "Gd2UO6", "space_group": "Immm", "property": "Mössbauer parameters", "of": {"nucleus": "155Gd"}, "method": {"name": "r²SCAN", "program": "dft", "known_error": "In our tests its isomer shifts missed 17 measured ones by 0.02 mm/s on average, of a range of 0.7."}, "notes": ["The parameters are for atoms at rest. Velocities are for the γ ray of 86.5 keV. The coupling is eQVzz, for the ground level's tabulated quadrupole moment Q of +1270 mb (Stone, IAEA, INDC(NDS)-0833, 2021).", "The isomer shift is against a source in SmPd₃, from the density at the nucleus by a straight line that is fitted to the measured shifts of 17 sites. Thirteen of those sites are in closely related silicides, and none is in an oxide. In our tests on three metals, Vzz was 0.4 to 1.6 times the measured one.", "Spin–orbit coupling is left out, which can move the gradients at and beside Gd and U. In our tests it moved some heavy elements' by next to nothing, and Bi's in Bi₂Se₃ by over half.", "The gradients are those of the magnetic state, whose order, uneven filling of the orbitals or slight distortion can give a site a gradient or an asymmetry that the structure's symmetry forbids.", "The remaining notes are on the crystal's structure and ground state.", "The gap in r²SCAN is typically 20 to 30% too narrow, by our tests.", "r²SCAN can choose the wrong magnetic order, or give one to a crystal that really has none."], "structure": {"cell": {"a": 3.853, "b": 5.389, "c": 11.17}, "sites": [["Gd", "4i", 0, 0, 0.3342], ["U", "2a", 0, 0, 0], ["O", "4h", 0, 0.2706, 0.5], ["O", "8l", 0, 0.2388, 0.1544]], "relaxed_in": "r²SCAN", "starting_structure": "a calculated one, made by putting other elements into a structure from the Materials Project or the Crystallography Open Database and relaxing it with the learned potential PET-OMat"}, "values": {"sites": {"Gd": {"isomer_shift_mm_per_s": 0.57, "quadrupole_coupling_mm_per_s": 1.17, "Vzz_1e21_V_per_m2": 2.67, "asymmetry": 0.41, "Vzz_axis": "along a"}}}, "ground_state": {"method": "r²SCAN", "program": "dft", "energy_above_hull_meV_per_atom": 0, "magnetic_order": "antiferromagnetic"}, "notes_on_the_results": {"notes": ["No hyperfine field is given, since in our tests at Eu and Gd its contact part was 3 to 8 times the whole measured field."]}, "run_times": {"this_property": ["r²SCAN single point with electric field gradients (9 atoms, 320 k-points, spin-polarised): 3.6 min on 4 vCPUs (Intel Xeon)."]}}